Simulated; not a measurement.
{"defect": "Hf in place of In", "place": "3.0 Å into the amorphous In₂O₃ from interface 1, amorphous In₂O₃ under amorphous HfO₂", "stack": "amorphous HfO₂ on amorphous In₂O₃", "series": ["Hf on the In site of amorphous In₂O₃ in a stack of amorphous HfO₂ on amorphous In₂O₃, by its depth at interface 1, amorphous In₂O₃ under amorphous HfO₂"], "model": "The clean cell has 250 atoms and is 11.0 × 11.0 Å in the plane. It repeats 14 Å of amorphous In₂O₃ and 12 Å of amorphous HfO₂, with no vacuum. The periodic stack has 14 Å of amorphous In₂O₃ and 12 Å of amorphous HfO₂, with two abrupt interfaces and no hydrogen. Both glasses were melted and quenched together, with walls to keep their cations from mixing, on the learned potential NEP89, and then annealed on the learned potential PET-MAD, while a restraint kept the layers from polarising along the normal. This one was chosen from 8 that r²SCAN relaxed, by their energies, gaps, built-in fields and odd coordinations. r²SCAN aged it by keeping whichever of 420 local disturbances lowered it without ordering the glass further, and relaxed its atoms and its period at a fixed area. It is one model of many possible local structures.", "method": "Plane-wave PAW DFT in our DFT code, with waves that fade out about a cutoff of 510 eV and end at 561, the one k-point (¼, ¼, ¼) and 0.01 eV of Gaussian smearing. The meta-GGA r²SCAN and the screened hybrid HSE06 each relaxed all the atoms, at a fixed lattice. The learned potential PET-MAD, which knows no charge, relaxed 42 starts near this site and proposed 11 forms. Rough neutral single points, and then the relaxed states' orbitals, suggested which charges could be stable with the Fermi level between about -0.3 and 2.3 eV on HSE06's scale below. No charge past ±4 was tried, nor past ±2 in a cell that differs from the clean one only by an O atom or an added H. r²SCAN relaxed the likeliest forms, and some that were built by rule, with the charge +3, +2, +1 or 0. In each charge that it held, it also relaxed any new form among the lowest two that another learned potential found from those forms and 32 or more distortions. That search had two rounds, whose starts and forms are counted together, repeats included. The second had more and other distortions, and handed up to twice as many forms to r²SCAN. In the end, in the model of the images, one Gaussian and its dipole were replaced, unless that gave a lower energy, by three Gaussian charges of either sign, at the defect's centre and 4 Å above and below it, which add up to its own and are fitted to the far atoms' potential. The forms were then ranked again. HSE06 relaxed the lowest of them and further starts, with the charge +3, +2, +1 or 0. Each charge's lowest state was then solved again, in every functional, with a free spin and a search for lower electronic states. A charge counts only if it stays at the defect. Its periodic images are removed by this study's own solution of Komsa and Pasquarello's model, with a Gaussian charge and a fitted dipole between layers of calculated permittivity, lined up at the far atoms. As a check, HSE06 relaxed each state again in a cell of twice the area, without that search. A layer's band edges are calculated apart, in the same functional on a k-mesh, and lined up by the potential at its inner atoms. They are the bulk material's, and lack a thin layer's confinement, though a monolayer's are those of the lone sheet. A crystal's have r²SCAN's shift from spin–orbit coupling, which nothing else has, and a glass's lie in the tails of its bands. No energy has vibrations or temperature.", "known_errors": "Against 10 measured levels of dangling bonds at Si and SiC under SiO₂, HSE06 was 0.58 eV off on average (28% of the gap). That failed our check, as it did no better between like cases than predicting no change. On Si its +1/0 levels were on average 0.31 eV too low (28%), and its 0/−1 levels 0.13 eV too high (12%). On SiC those of a C adatom over a second-layer C, which may not be the measured centre, were 2.01 eV too high (62%). Against 46 measured levels of main-group defects in bulk crystals, placed in the middle of such stacks' channels, HSE06 gave a value for 43, and was 0.13 eV off on average (7% of the gap). That missed our marks, but beat predicting no change between like cases. Against 24 measured levels of transition metals placed likewise, HSE06 was 0.18 eV off on average (13% of the gap). That passed our check. Against 9 measured levels in insulators, which are less surely assigned, HSE06 gave a value for 7, and was 0.54 eV off on average (8% of the insulator's calculated gap), mostly too low. That missed our marks, but beat predicting no change between like cases. Against 36 measured valence offsets at insulators, HSE06 was 0.73 eV off on average (36% of their size), mostly too low. That missed our marks, but beat predicting no change between like cases. HSE06's isotropic hyperfine couplings were a median of 22% from 9 measured ones. That missed our marks, but beat predicting no change between like cases. A 4×4 k-mesh moved r²SCAN's formation energies of seven defects by up to 0.03 eV (about 1%) in a stack on Si that is 12 Å wide, and a Si vacancy's by 0.18 eV (about 5%) in one of 11 Å. The search for forms had one round unless the method says two, and it can miss a lower one, above all in a glass. After one round, a harder search put some charge over 0.1 eV lower in r²SCAN in 18 of 70 random defects, by 0.55 eV on average (19% of those formation energies) and up to 1.3. After two, a third round did so in 8 of 50 others, by 0.47 eV on average (23% of those formation energies) and up to 1.0. A state with fewer than two unpaired electrons had our DFT code's light search for lower electronic states, and its standard one lowered none of 180 such states. In 139 defects, VASP's r²SCAN levels on the same structures differed by 0.02 eV on average (0.8% of the first layer's HSE06 gap).", "notes": ["In HSE06 these atoms have left their sites in the clean stack, by up to 2.0 Å: in charge +3, In5 and O61. The energies and levels of such a charge include that rearrangement.", "In charge +2 the atoms ended in different forms in HSE06 and r²SCAN, so part of their difference is one of structure.", "In HSE06's charge +3 the stack has rebonded well beyond the defect, and an atom over 5 Å away has moved by over 1 Å. Its energy and levels include that rearrangement.", "In HSE06's charge +3 the stack's own anions have bonded to each other (O61–O128), which takes two holes. A level that makes such a bond may be the stack's own, and the search reaches it beside only some defects.", "In HSE06's charge +3 the atoms that have moved or rebonded reach nearly or right across the cell, so that form may need its own periodic images. ", "A level within about 1 eV of an edge of amorphous In₂O₃ may be that of a carrier which the glass traps by itself, beside the defect."], "conventions": "Edges, levels and orbitals count from each functional's own valence edge of amorphous In₂O₃, where that layer comes nearest to the defect. A formation energy has the Fermi level there, and exchanges atoms with hcp Hf and tetragonal In. A solid element has its r²SCAN structure, a dense k-mesh, and no spin unless it's Cr, Mn, Fe, Co or Ni. A hybrid's energy for a metal is a doubtful zero, as the program often warned there of an unstable state, and its search lowered Co and Ni by 0.1 to 0.3 eV an atom. Atoms keep their numbers in the clean stack. The near atoms' places count from the defect's centre, with z across the layers. Each is at its periodic image nearest that, so a bond may cross the cell's edge. An IAO charge is an atom's charge in our DFT code's intrinsic atomic orbitals. A distortion includes any shift of whole layers against each other, which so small a cell can exaggerate.", "the_site_in_the_clean_stack_in_HSE06": {"atoms": [{"atom": "In12", "bonds_angstrom": ["O 2.099", "O 2.134", "O 2.175", "O 2.181", "O 2.264", "O 2.358"], "iao_charge": 1.23}]}, "band_edges_eV": {"HSE06": {"amorphous In₂O₃": {"valence": 0.0, "conduction": 2.04}, "amorphous HfO₂": {"valence": -0.25, "conduction": 5.3}}, "HISS": {"amorphous In₂O₃": {"valence": 0.0, "conduction": 2.96}, "amorphous HfO₂": {"valence": -0.27, "conduction": 6.08}}, "TASK": {"amorphous In₂O₃": {"valence": 0.0, "conduction": 2.02}, "amorphous HfO₂": {"valence": -0.25, "conduction": 5.07}}, "r²SCAN": {"amorphous In₂O₃": {"valence": 0.0, "conduction": 1.12}, "amorphous HfO₂": {"valence": -0.24, "conduction": 4.2}}}, "lowest held charges as the Fermi level rises through the gap of amorphous In₂O₃": {"HSE06": ["+3", "+1"], "HISS": ["+3", "+1"], "TASK": ["+3", "+1"], "r²SCAN": ["+3", "+1"]}, "charge_transition_levels": [{"charges": "+3/+2", "eV": {"HSE06": 1.53, "HISS": 1.92, "TASK": 0.77, "r²SCAN": 0.52}, "against amorphous In₂O₃": {"in the gap": ["HSE06", "HISS", "TASK", "r²SCAN"]}, "in_HSE06": {"both_charges_can_be_the_lowest": false, "mass_weighted_distortion_angstrom_root_u": 24.0, "note": "The two charges differ in their bonds, so the distortion and any relaxation energy include that rebonding, which may have a barrier.", "from the edges of amorphous In₂O₃, eV": {"over_valence": 1.53, "under_conduction": 0.5}, "from the edges of amorphous HfO₂, eV": {"over_valence": 1.78, "under_conduction": 3.77}}}, {"charges": "+3/+1", "eV": {"HSE06": 0.97, "HISS": 1.47, "TASK": 0.08, "r²SCAN": 0.12}, "against amorphous In₂O₃": {"in the gap": ["HSE06", "HISS", "TASK", "r²SCAN"]}, "in_HSE06": {"both_charges_can_be_the_lowest": true, "mass_weighted_distortion_angstrom_root_u": 26.3, "note": "The two charges differ in their bonds, so the distortion and any relaxation energy include that rebonding, which may have a barrier.", "from the edges of amorphous In₂O₃, eV": {"over_valence": 0.97, "under_conduction": 1.07}, "from the edges of amorphous HfO₂, eV": {"over_valence": 1.22, "under_conduction": 4.34}}}, {"charges": "+2/+1", "eV": {"HSE06": 0.4, "HISS": 1.01, "TASK": -0.62, "r²SCAN": -0.28}, "against amorphous In₂O₃": {"in the gap": ["HSE06", "HISS"], "under the valence edge": ["TASK", "r²SCAN"]}, "in_HSE06": {"both_charges_can_be_the_lowest": false, "mass_weighted_distortion_angstrom_root_u": 9.3, "note": "The two charges differ in their bonds, so the distortion and any relaxation energy include that rebonding, which may have a barrier.", "from the edges of amorphous In₂O₃, eV": {"over_valence": 0.4, "under_conduction": 1.64}, "from the edges of amorphous HfO₂, eV": {"over_valence": 0.65, "under_conduction": 4.91}, "at the fixed atoms of charge +2": {"vertical_level_eV": 1.73, "relaxation_energy_eV": 1.33}, "eV in a cell of twice the area": 0.4}}], "U = E(q+1) + E(q−1) − 2E(q), in eV, by q": {"+2": {"HSE06": -1.13, "HISS": -0.91, "TASK": -1.39, "r²SCAN": -0.8}}, "charge_states": [{"charge": "+3", "formation_energy_eV": {"HSE06": -10.47, "HISS": -12.25, "r²SCAN": -7.86}, "in_HSE06": {"net_spin_moment_mu_B": 0, "atoms": [{"atom": "Hf251", "bonds_angstrom": {"O220": 2.01, "O107": 2.011, "O130": 2.061, "O111": 2.076, "O61": 2.207, "O87": 2.386}, "iao_charge": 1.62}, {"atom": "In5", "bonds_angstrom": {"O202": 2.034, "O173": 2.036, "O239": 2.206, "O104": 2.288, "O89": 2.328}, "iao_charge": 1.24, "iao_charge_in_the_clean_stack": 1.2}, {"atom": "O61", "bonds_angstrom": {"O128": 1.439, "In51": 2.135, "Hf251": 2.207}, "bond_angles_degrees": [107.7, 111.0, 140.6], "iao_charge": -0.44, "iao_charge_in_the_clean_stack": -0.83}, {"atom": "O128", "bonds_angstrom": {"O61": 1.439, "In30": 2.207, "In11": 2.333}, "bond_angles_degrees": [112.6, 113.1, 120.7], "iao_charge": -0.43, "iao_charge_in_the_clean_stack": -0.82}, {"atom": "In7", "bonds_angstrom": {"O85": 2.106, "O115": 2.116, "O84": 2.121, "O121": 2.162, "O88": 2.223}, "iao_charge": 1.27, "iao_charge_in_the_clean_stack": 1.23}, {"atom": "In24", "bonds_angstrom": {"O107": 2.043, "O202": 2.099, "O68": 2.102, "O84": 2.178, "O174": 2.496}, "iao_charge": 1.24, "iao_charge_in_the_clean_stack": 1.22}, {"atom": "In32", "bonds_angstrom": {"O101": 2.077, "O109": 2.119, "O99": 2.152, "O58": 2.235, "O80": 2.256}, "iao_charge": 1.23, "iao_charge_in_the_clean_stack": 1.23}, {"atom": "O83", "bonds_angstrom": {"In51": 2.102, "In52": 2.197, "In11": 2.319, "In37": 2.354}, "bond_angles_degrees": [90.7, 92.2, 96.8, 98.8, 125.9, 134.4], "iao_charge": -0.82, "iao_charge_in_the_clean_stack": -0.81}], "new_bonds_angstrom": {"In5–O89": 2.33, "In5–O104": 2.29, "In13–O174": 2.29, "In38–O126": 2.2, "In44–O111": 2.38, "In51–O61": 2.14, "In51–O127": 2.15, "O61–O128": 1.44, "O61–Hf251": 2.21, "O87–Hf251": 2.39, "O107–Hf251": 2.01, "O111–Hf251": 2.08, "O130–Hf251": 2.06, "Hf138–O215": 2.72, "O220–Hf251": 2.01}, "broken_bonds_angstrom": {"In5–O61": 3.94, "In5–O128": 2.77, "In7–O61": 3.96, "In24–O61": 4.13, "In32–O83": 2.83, "In51–O128": 2.92, "O129–Hf131": 3.1, "Hf169–O183": 3.05}, "largest_move_of_a_host_atom_angstrom": {"within 5 Å": 1.96, "beyond": 1.54}, "included_correction_for_periodic_images_eV": 0.59, "near_atoms_angstrom": {"Hf251": [-0.32, 0.02, -0.22], "O107": [0.0, 0.97, 1.53], "O130": [-0.1, -1.9, 0.51], "O87": [2.01, -0.48, -0.13], "O111": [0.09, -0.77, -2.1], "O220": [-2.23, -0.54, 0.1], "O61": [-0.52, 1.73, -1.59], "In29": [1.85, -1.97, 1.5], "In44": [0.36, -2.98, -1.28], "In21": [-2.09, -2.61, 0.84], "In24": [1.28, 2.47, 2.06], "In15": [2.75, -0.79, -2.12], "O128": [-0.86, 3.13, -1.58], "In51": [0.27, 1.27, -3.52], "O237": [-2.69, 1.17, 2.35], "Hf139": [-1.39, 0.12, 3.51], "O84": [3.07, 2.33, 0.83], "O104": [-1.45, -3.89, -0.9], "O88": [3.97, 0.93, -1.46], "O121": [1.87, 2.83, -2.87], "O202": [1.05, 4.24, 0.95], "In7": [3.2, 3.0, -1.18], "O109": [-0.92, -0.04, -4.7], "In30": [-3.03, 3.48, -1.37], "O174": [3.08, 1.47, 3.46], "O89": [-1.2, -4.39, 1.85], "O173": [-2.3, 4.51, 0.29], "O68": [1.1, 3.38, 3.94], "In5": [-0.44, 5.31, 0.07], "In11": [0.4, 4.39, -3.09], "O83": [-0.44, 2.89, -4.65], "O239": [0.92, -5.25, -1.6], "O115": [3.66, 4.96, -0.51], "O85": [4.6, 3.14, -2.75], "In52": [-2.41, 3.84, -4.89], "In32": [-1.48, 0.97, -6.47], "O58": [-3.4, -0.03, -5.92], "In37": [0.69, 3.95, -6.42], "O99": [-2.94, 2.55, -6.55], "O80": [-0.03, 2.18, -7.71], "O101": [-1.47, -0.49, -7.94]}}, "higher_forms_without_the_electronic_search": {"r²SCAN": [{"eV_higher": 0.6, "net_spin_moment_mu_B": 0, "new_bonds_angstrom": {"In2–O216": 2.37, "In5–O104": 2.37, "In38–O126": 2.2, "In51–O240": 2.48, "O61–O111": 1.5, "O61–Hf251": 2.14, "O87–Hf251": 2.23, "O107–Hf251": 1.98, "O111–Hf251": 2.09, "O130–Hf251": 2.06, "O220–Hf251": 2.04}, "broken_bonds_angstrom": {"In2–O79": 2.68, "In5–O61": 3.48, "In8–O96": 2.94, "In15–O111": 2.82, "In23–O111": 3.51, "In24–O61": 3.02, "In32–O83": 2.74, "In33–O184": 2.88, "In39–O109": 2.81, "In51–O128": 3.37}}, {"eV_higher": 1.01, "net_spin_moment_mu_B": 0, "new_bonds_angstrom": {"In2–O216": 2.35, "In29–O116": 2.29, "O61–O87": 1.5, "O61–Hf251": 2.18, "O87–Hf251": 2.2, "O107–Hf251": 2.09, "O111–Hf251": 2.02, "O130–Hf251": 2.01, "Hf138–O215": 2.59, "O220–Hf251": 2.02}, "broken_bonds_angstrom": {"In2–O79": 2.73, "In5–O61": 3.85, "In15–O111": 3.04, "In24–O61": 2.87, "In29–O87": 3.12, "In32–O83": 2.62, "In33–O184": 2.94}}]}}, {"charge": "+2", "formation_energy_eV": {"HSE06": -8.94, "HISS": -10.32, "r²SCAN": -7.33}, "in_HSE06": {"net_spin_moment_mu_B": 1, "atoms": [{"atom": "Hf251", "bonds_angstrom": {"O111": 1.998, "O130": 2.027, "O220": 2.042, "O107": 2.052, "O87": 2.247, "O61": 2.318}, "iao_charge": 1.6}, {"atom": "O61", "bonds_angstrom": {"In5": 2.239, "Hf251": 2.318, "In7": 2.432}, "bond_angles_degrees": [95.0, 124.4, 140.4], "iao_charge": -0.47, "iao_charge_in_the_clean_stack": -0.83}, {"atom": "In2", "bonds_angstrom": {"O223": 2.114, "O54": 2.121, "O67": 2.125, "O122": 2.252, "O73": 2.345, "O216": 2.419}, "iao_charge": 1.26, "iao_charge_in_the_clean_stack": 1.25}, {"atom": "O79", "bonds_angstrom": {"In8": 2.121, "In48": 2.161, "In4": 2.23}, "bond_angles_degrees": [101.7, 105.7, 117.6], "iao_charge": -0.8, "iao_charge_in_the_clean_stack": -0.79}, {"atom": "In13", "bonds_angstrom": {"O60": 2.041, "O185": 2.042, "O56": 2.128, "O84": 2.144, "O174": 2.247}, "iao_charge": 1.19, "iao_charge_in_the_clean_stack": 1.19}, {"atom": "O90", "bonds_angstrom": {"In38": 2.105, "In1": 2.135, "Hf146": 2.234}, "bond_angles_degrees": [103.0, 104.5, 105.7], "iao_charge": -0.82, "iao_charge_in_the_clean_stack": -0.81}, {"atom": "In24", "bonds_angstrom": {"O107": 2.056, "O202": 2.101, "O68": 2.123, "O84": 2.204, "O174": 2.256}, "iao_charge": 1.21, "iao_charge_in_the_clean_stack": 1.22}, {"atom": "O129", "bonds_angstrom": {"Hf169": 2.071, "Hf166": 2.105, "Hf147": 2.151}, "bond_angles_degrees": [107.5, 111.1, 131.1], "iao_charge": -0.77, "iao_charge_in_the_clean_stack": -0.78}], "new_bonds_angstrom": {"In2–O216": 2.42, "In13–O174": 2.25, "O61–Hf251": 2.32, "O87–Hf251": 2.25, "O107–Hf251": 2.05, "O111–Hf251": 2.0, "O130–Hf251": 2.03, "O220–Hf251": 2.04}, "broken_bonds_angstrom": {"In2–O79": 2.66, "In13–O90": 2.8, "In24–O61": 2.86, "O129–Hf131": 3.07, "Hf169–O183": 2.95}, "largest_move_of_a_host_atom_angstrom": {"within 5 Å": 0.32, "beyond": 0.46}, "hirshfeld_spins": {"O61": 0.8}, "hyperfine_couplings_MHz": [{"atom": "O61", "isotope": "O-17", "isotropic": -47.7, "principal_values": [-305.6, 80.7, 81.7]}, {"atom": "O128", "isotope": "O-17", "isotropic": -8.4, "principal_values": [-30.2, 2.4, 2.7]}, {"atom": "O111", "isotope": "O-17", "isotropic": -2.3, "principal_values": [-15.4, 4.1, 4.4]}, {"atom": "O84", "isotope": "O-17", "isotropic": -3.5, "principal_values": [-15.4, 2.3, 2.5]}], "localised_orbitals": [{"eV": 1.55, "spin": "down", "filling": 0.0, "share_on_the_near_atoms": 0.87, "largest_shares": {"O61": 0.72}}], "included_correction_for_periodic_images_eV": 0.32, "near_atoms_angstrom": {"Hf251": [-0.1, -0.12, -0.03], "O107": [0.0, 0.8, 1.8], "O111": [0.08, -0.22, -2.02], "O130": [-0.01, -2.07, 0.5], "O220": [-2.09, -0.53, 0.16], "O61": [0.9, 1.91, -0.53], "O87": [2.08, -0.68, 0.0], "In29": [1.96, -2.2, 1.56], "In15": [2.6, -0.86, -2.08], "In21": [-2.1, -2.62, 0.84], "In24": [1.4, 2.23, 2.27], "In51": [0.07, 1.37, -3.38], "In44": [0.29, -3.56, -1.03], "O128": [-0.92, 2.95, -2.11], "O237": [-2.67, 1.15, 2.36], "Hf139": [-1.32, 0.12, 3.51], "In5": [-0.12, 3.9, -0.35], "O84": [3.14, 2.21, 0.92], "In7": [3.06, 2.84, -1.17], "O202": [1.06, 4.05, 1.27], "O174": [3.07, 1.41, 3.54], "O68": [1.18, 3.36, 4.05], "In8": [3.01, -4.5, -1.78], "In13": [4.47, 2.81, 2.49], "O185": [5.42, 1.03, 2.14], "In38": [-2.62, 5.18, 1.85], "Hf147": [4.72, 0.0, 4.04], "Hf166": [2.36, 2.07, 5.44], "O60": [3.53, 4.57, 2.89], "O73": [0.65, -2.94, -5.74], "O90": [-4.66, 4.72, 1.63], "O67": [3.48, -2.48, -5.44], "In48": [5.03, -3.09, -4.16], "O129": [4.2, 1.11, 5.81], "O79": [3.99, -4.91, -3.62], "In1": [-5.34, -5.11, -0.02], "O223": [0.98, 5.46, -4.94], "O56": [-5.24, 3.58, 3.99], "In2": [2.53, -4.35, -5.77], "In4": [-5.35, 4.61, -3.6], "Hf146": [5.41, -5.32, 3.42], "O54": [2.55, 4.96, -7.04], "Hf169": [4.4, 0.64, 7.82], "O216": [2.54, -3.35, -7.97], "O122": [4.7, -4.55, -6.3]}}, "change of HSE06's formation energy in a cell of twice the area, eV": -0.09}, {"charge": "+1", "formation_energy_eV": {"HSE06": -8.54, "HISS": -9.31, "r²SCAN": -7.61}, "in_HSE06": {"net_spin_moment_mu_B": 0, "atoms": [{"atom": "Hf251", "bonds_angstrom": {"O111": 2.035, "O220": 2.076, "O130": 2.089, "O107": 2.1, "O61": 2.146, "O87": 2.212}, "iao_charge": 1.62}], "new_bonds_angstrom": {"O61–Hf251": 2.15, "O87–Hf251": 2.21, "O107–Hf251": 2.1, "O111–Hf251": 2.03, "O130–Hf251": 2.09, "O220–Hf251": 2.08}, "largest_move_of_a_host_atom_angstrom": {"within 5 Å": 0.17, "beyond": 0.19}, "included_correction_for_periodic_images_eV": 0.08, "near_atoms_angstrom": {"Hf251": [0.0, 0.0, 0.0], "O111": [0.11, -0.29, -2.01], "O220": [-2.02, -0.45, 0.16], "O130": [0.02, -2.02, 0.54], "O107": [0.08, 0.71, 1.97], "O61": [0.9, 1.92, -0.36], "O87": [2.11, -0.65, 0.02], "In29": [1.96, -2.16, 1.6], "In21": [-2.07, -2.55, 0.83], "In15": [2.58, -0.85, -2.07], "In24": [1.49, 2.25, 2.15], "In51": [-0.01, 1.38, -3.29], "In44": [0.3, -3.55, -0.96], "O237": [-2.63, 1.14, 2.4], "Hf139": [-1.25, 0.13, 3.57], "In5": [-0.14, 3.78, -0.28], "O128": [-1.02, 2.99, -2.12]}}, "change of HSE06's formation energy in a cell of twice the area, eV": -0.08}], "to_add_to_HSE06's_formation_energies_eV": {"with In from amorphous In₂O₃ that is in equilibrium with the element O": -3.71, "with Hf from amorphous HfO₂ that is in equilibrium with the element O": 10.39}, "charges_tried_and_not_held": {"HSE06": {"0": "an electron lay in the stack's own empty states, wholly or in part"}, "r²SCAN": {"0": "an electron lay in the stack's own empty states, wholly or in part"}}, "agreement_of_the_functionals": {"formation_energies_of_one_sign": "3 of 3"}, "run_times": ["r²SCAN relaxation in our DFT code, 17 runs (250 atoms): 114 to 743 s each on 16 vCPUs (AMD EPYC, Intel Xeon).", "search of the defect's forms with the learned potential PET-MAD, 2 runs (250 atoms): 120 to 228 s each on 16 vCPUs (Intel Xeon).", "r²SCAN single point with a search for lower states in our DFT code, 4 runs (250 atoms): 163 to 233 s each on 32 vCPUs (AMD EPYC).", "r²SCAN rough single points on the proposed forms in our DFT code, 3 runs (250 atoms): 74 to 131 s each on 16 vCPUs (AMD EPYC, Intel Xeon).", "relaxations with a learned potential, and not DFT, 4 runs (250 atoms): 7 to 17 s each on one shared H100.", "HSE06 relaxation in our DFT code (250 atoms): 29 s on one H200.", "HSE06 single point with a search for lower states in our DFT code (250 atoms): 55 s on one H200.", "HSE06 relaxation in our DFT code, 4 runs (250 atoms): 961 to 4,027 s each on 32 vCPUs (AMD EPYC 9755, Intel Xeon).", "HSE06 single point with a search for lower states in our DFT code, 3 runs (250 atoms): 60 to 74 s each on one H100.", "HISS single point with a search for lower states in our DFT code, 3 runs (250 atoms): 76 to 99 s each on one H100.", "HISS single point with a search for lower states in our DFT code (250 atoms): 83 s on one H200.", "TASK single point with a search for lower states in our DFT code, 3 runs (250 atoms): 18 to 22 s each on one H100.", "TASK single point with a search for lower states in our DFT code (250 atoms): 154 s on 32 vCPUs (AMD EPYC).", "HSE06 single point with a search for lower states in our DFT code (250 atoms): 3,400 s on 32 vCPUs (Intel Xeon).", "r²SCAN relaxation in our DFT code (250 atoms): 15 s on one H100.", "HSE06 relaxation in our DFT code (500 atoms): 877 s on 60 vCPUs (Intel Xeon).", "HSE06 relaxation in our DFT code, 3 runs (500 atoms): 76 to 206 s each on one H100."]}